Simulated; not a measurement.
{"formula": "GdIr4B4", "space_group": "P4_2/n", "property": "magnetic moments under pressure", "method": {"name": "r²SCAN, from cells of slightly less and more volume with the shape and atoms relaxed, at 0 K", "program": "dft", "known_error": "In our tests of r²SCAN on three strongly magnetic metals, the net moment's fall with pressure was within 12% of the measured one in two of them, but three times too small in YFe₂, and in 29 crystals whose d ln m/d ln V was 1 or more, another meta-GGA found no magnetic order in half, and typically differed by a factor of two in the rest."}, "notes": ["The values leave out spin–orbit coupling.", "The remaining notes are on the crystal's structure and ground state.", "r²SCAN can choose the wrong magnetic order in a metal."], "caution": "The crystal's structure or ground state is in some doubt; see the notes after the results.", "values": {"log_moment_slope_with_log_volume": 0.01, "hydrostatic_bulk_modulus_GPa": 247}, "structure": {"origin_choice": 2, "cell": {"a": 7.621, "c": 3.961}, "sites": [["Gd", "2a", 0.25, 0.25, 0.25], ["Ir", "8g", 0.0898, 0.6407, 0.1391], ["B", "8g", 0.0276, 0.9073, 0.1406]], "relaxed_in": "r²SCAN", "starting_structure": "a calculated one from the Materials Project"}, "ground_state": {"method": "r²SCAN", "program": "dft", "energy_above_hull_meV_per_atom": 0, "magnetic_order": "antiferromagnetic", "kind_of_order_is_decided_in_this_method": false}, "notes_on_the_results": {"notes": ["With 2% less and more volume (steps of 0.02 in ln V), and the shape and atoms relaxed, in the same magnetic order, the pressure changes by +5.16 and −4.70 GPa, which is a bulk modulus of 247 GPa. Each 1% of volume changes a by 0.39% and c by 0.22%.", "The integral of the spin density's size, which is 0.80 μB per atom, changes by −0.02% when squeezed and by +0.02% when stretched, so d ln m/d ln V is 0.01.", "The remaining notes are on the crystal's structure and ground state.", "The magnetic order is undecided, since the lowest states are too close to rank with confidence."]}, "run_times": {"this_property": ["r²SCAN relaxation in a fixed cell, 5 runs (36 atoms, 256 k-points, spin-polarised): from 92 s (3 steps) to 2.0 min (4 steps) on 16 vCPUs (AMD EPYC), summing to 8.8 min."]}}